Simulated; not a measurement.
{"formula": "CsClO4", "space_group": "Pnma", "property": "band gap", "method": {"name": "HSE06, without phonons or spin–orbit coupling, but for the values that name the coupling", "program": "dft"}, "notes": ["HSE06's band edges were sought on its k-mesh, at points where the ground state's bands lie at or near their edges, and where its own levels pointed to a narrower gap. So a place that symmetry doesn't fix is usually taken from those bands, and is only rough.", "Coordinates of k are in the reciprocal axes of the conventional cell."], "values": {"band_gap_eV": 7.74, "gap_type": "indirect, but nearly direct", "valence_top_at": "near k = (0.06, 0.23, 0.29)", "conduction_bottom_at": "Γ", "least_direct_gap_eV": 7.76, "least_direct_gap_at": "Γ", "band_gap_with_spin_orbit_eV": 7.74}, "structure": {"cell": {"a": 9.943, "b": 5.951, "c": 7.856}, "sites": [["Cs", "4c", 0.187, 0.25, 0.1621], ["Cl", "4c", 0.0603, 0.25, 0.6962], ["O", "4c", 0.1644, 0.25, 0.5674], ["O", "4c", 0.4288, 0.25, 0.8815], ["O", "8d", 0.0752, 0.0515, 0.8026]], "relaxed_in": "r²SCAN", "starting_structure": "a calculated one from the Materials Project"}, "ground_state": {"method": "r²SCAN", "program": "dft", "energy_above_hull_meV_per_atom": 16, "band_gap_eV": 6.58, "magnetic_order": "none"}, "notes_on_the_results": {"notes": ["Spin–orbit coupling doesn't change the gap in r²SCAN on this structure, and so is taken not to change HSE06's."], "on_the_method": {"known_error": "In our tests on 19 crystals other than halides to which it gave over 6 eV, HSE06 missed the measured gap, mostly an edge of absorption, by 0.65 eV on average, and was usually too narrow."}}, "run_times": {"this_property": ["HSE06 single point with band energies (24 atoms, 18 k-points, bands at 7 k-points): 27 s on 16 vCPUs (AMD EPYC).", "r²SCAN+SOC single point with band energies (24 atoms, 24 k-points, with a search for the band edges over many further k-points): 24 s on 16 vCPUs (AMD EPYC).", "Together these used 14 vCPU-minutes.", "Of these, the runs added for a study of the band edges with spin–orbit coupling (methods run: r²SCAN+SOC) used 6.4 vCPU-minutes.", "A calculation may also rest on runs that weren't added for it."]}}